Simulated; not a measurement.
{"formula": "Ru2TiSn", "space_group": "Fm-3m", "property": "Seebeck coefficient against doping and temperature", "of": {"carriers": "holes"}, "method": {"name": "Boltzmann equation at a constant relaxation time, on r²SCAN's bands with spin–orbit coupling", "program": "The DFT code and BoltzTraP2 26.3.1", "known_error": "In our tests on six undoped semimetals at 300 K, it had the wrong sign in four, and missed the measured coefficients by 9 to 177 μV/K. In later tests with the DFT code on ScAs and WSi₂, whose bands overlap by over 1 eV, it had the right signs, and missed their small coefficients by up to 7 μV/K. In our tests on 18 doped crystals with gaps under 1 eV in r²SCAN, it missed 76 measured coefficients by 24 μV/K in the median, and nine in ten by under 100."}, "notes": ["BoltzTraP2 interpolated the bands from 171 k-points that symmetry leaves distinct, and misses further points near the edges by about 2 meV.", "In an intermetallic compound of a transition metal, HSE06 can make the gap far too wide.", "The undoped values hang on the gap, and the coefficient above all on the assumption that electrons and holes have the same relaxation time.", "Each mass is that of one parabolic band with as many holes and the same conductivity or Seebeck coefficient. Those are of the holes alone, and count the undoped crystal's own among them.", "While one sign of carrier conducts, the coefficient depends on how the relaxation time changes with energy, and not on its length. The second set of values has scattering in proportion to the density of states, which in doped crystals missed measurements by more, nearly always falling short, and sometimes had the wrong sign.", "Doping only moves the Fermi level in the static crystal's bands, which is crude at 10²¹ per cm³. Phonon drag and polarons are left out, and whether the crystal can be so doped or so heated isn't calculated.", "The remaining notes are on the crystal's structure and ground state.", "In an intermetallic compound, boride, carbide or silicide of a transition metal, the gap in r²SCAN can be too wide as well as too narrow."], "caution": "Some of these results are doubtful; see the notes after them.", "structure": {"cell": {"a": 6.252}, "sites": [["Ru", "8c", 0.25, 0.25, 0.25], ["Ti", "4a", 0, 0, 0], ["Sn", "4b", 0.5, 0.5, 0.5]], "relaxed_in": "r²SCAN", "starting_structure": "a calculated one from the Materials Cloud three-dimensional crystals database, as copied in the data set Massive Atomic Diversity"}, "values": {"net_doping_per_cm3": [1e+18, 1e+19, 1e+20, 1e+21], "seebeck_coefficient_microvolt_per_K": {"300 K": [181, 189, 65, null], "600 K": [91, 106, 112, null], "900 K": [74, 78, 104, null]}, "seebeck_coefficient_with_scattering_by_density_of_states_microvolt_per_K": {"300 K": [234, 149, 32, null], "600 K": [142, 134, 68, null], "900 K": [109, 106, 82, null]}, "conductivity_over_relaxation_time_1e18_per_ohm_m_s": {"300 K": [0.57, 1.6, 12, null], "600 K": [4.7, 5.1, 12, null], "900 K": [12, 12, 16, null]}, "undoped_seebeck_coefficient_microvolt_per_K": {"300 K": 157, "600 K": 90, "900 K": 74}, "undoped_seebeck_coefficient_with_scattering_by_density_of_states_microvolt_per_K": {"300 K": 246, "600 K": 143, "900 K": 109}, "undoped_conductivity_over_relaxation_time_1e18_per_ohm_m_s": {"300 K": 0.5, "600 K": 4.6, "900 K": 12}, "undoped_carriers_of_each_sign_per_cm3": {"300 K": 2.8e+18, "600 K": 3.1e+19, "900 K": 9e+19}, "fermi_level_below_the_valence_band_top_eV": {"300 K": [-0.02, 0.02, 0.15, null], "600 K": [0.03, 0.04, 0.14, null], "900 K": [0.09, 0.1, 0.15, null]}, "conductivity_mass_in_electron_masses": {"300 K": [0.19, 0.19, 0.23, null], "600 K": [0.22, 0.22, 0.24, null], "900 K": [0.26, 0.26, 0.27, null]}, "seebeck_mass_in_electron_masses": {"300 K": [0.45, 0.46, 0.48, null], "600 K": [0.47, 0.48, 0.49, null], "900 K": [0.5, 0.5, 0.51, null]}, "highest_power_factor_over_relaxation_time_1e10_W_per_m_K2_s": {"300 K": 6.6, "600 K": 15, "900 K": 24}, "doping_at_that_power_factor_per_cm3": {"300 K": 3e+19, "600 K": 1e+20, "900 K": 3e+20}, "seebeck_coefficient_at_that_power_factor_microvolt_per_K": {"300 K": 128, "600 K": 104, "900 K": 92}, "with_a_coefficient_of_at_least_100_microvolt_per_K": {"highest_power_factor_over_relaxation_time_1e10_W_per_m_K2_s": {"900 K": 23}, "doping_at_that_power_factor_per_cm3": {"900 K": 2e+20}, "seebeck_coefficient_at_that_power_factor_microvolt_per_K": {"900 K": 101}}, "gap_of_these_bands_eV": 0.14}, "ground_state": {"method": "r²SCAN", "program": "dft", "energy_above_hull_meV_per_atom": 0, "magnetic_order": "none"}, "notes_on_the_results": {"notes": ["The undoped crystal's own electrons and holes change the coefficient by 10 μV/K or more up to 10¹⁹ per cm³ at 300 K, up to 10¹⁹ at 600 K and up to 10²⁰ at 900 K, and the second set's often at heavier doping and lower temperature too. Those values hang on the gap, and on giving electrons and holes the same relaxation time. HSE06 gives these bands a gap of 0.66 eV.", "The bands have a gap of 0.14 eV, against a gap of 0.14 eV without spin–orbit coupling. A narrow gap or an overlap can change much with the method, and these results with it.", "Within 0.3 eV of their top, the valence bands have maxima at Γ (one valley, shared by 3 bands).", "A null Seebeck coefficient at one doping is where the Fermi level would lie over 0.5 eV beyond the gap, which wasn't calculated.", "The highest power factor is sought among the dopings of 10¹⁷ to 10²¹ per cm³ that give the coefficient the carriers' own sign, and leave the Fermi level within 0.5 eV of the gap. At 900 K its coefficient is under 100 μV/K in size, so the carriers' own conduction of heat would leave a poor thermoelectric."]}, "run_times": {"this_property": ["r²SCAN+SOC single point with band energies, 4 runs (4 atoms, 7×7×7 k-mesh): from 5 s (bands at 24 k-points) to 14 s (bands at 85 k-points) on 4 vCPUs, summing to 46 s.", "BoltzTraP2, band interpolation and Boltzmann transport (4 atoms, 8 bands, 171 irreducible k-points): 22 s on 4 vCPUs (AMD EPYC).", "BoltzTraP2, band interpolation and search for valleys (4 atoms, 8 bands, 171 irreducible k-points): 21 s on 4 vCPUs (AMD EPYC).", "Together these used 5.9 vCPU-minutes."]}}